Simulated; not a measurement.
{"formula": "ZrPo", "space_group": "P6_3/mmc", "property": "Bader charges", "method": {"name": "r²SCAN, with Bader's analysis of the density", "program": "our DFT code", "known_error": "In our tests on over 100 crystals, our DFT code's and VASP's mean charges of an element differed by 0.01 e in the median, and by about 0.3 e at most, in perchlorates, where our DFT code's match a calculation with all the electrons."}, "notes": ["A Bader charge is not an oxidation state: in a salt it's usually smaller, and in an alloy it also counts how the atoms share the space.", "Our own script averages the atoms' charges, and gives any maximum of the density on a bond between two like atoms of a non-metal or metalloid to those atoms.", "Electrons between the atoms, as in an electride, count as an atom's unless the density has a maximum there.", "The values leave out spin–orbit coupling.", "The remaining notes are on the crystal's structure and ground state.", "A real form can lie above another if it is made at high pressure or temperature. DFT can also misrank two forms, as r²SCAN puts rutile above anatase, and hcp Co above bcc.", "Nearly all the compounds of Po from which the hull is built are copies of like elements' compounds, so a missing competing phase is likelier than usual."], "caution": "The crystal's structure or ground state is in some doubt; see the notes after the results.", "structure": {"cell": {"a": 3.837, "c": 8.207}, "sites": [["Zr", "2a", 0, 0, 0], ["Po", "2c", "1/3", "2/3", 0.25]], "relaxed_in": "r²SCAN", "starting_structure": "a measured one from the Crystallography Open Database"}, "values": {"mean_charges_e": {"Zr": 1.23, "Po": -1.23}, "mean_basin_volumes_Å3": {"Zr": 18.4, "Po": 34.0}}, "ground_state": {"method": "r²SCAN", "program": "our DFT code", "energy_above_hull_meV_per_atom": 212, "magnetic_order": "none"}, "notes_on_the_results": {"notes": ["The remaining notes are on the crystal's structure and ground state.", "The crystal's relaxation moved far from the starting structure.", "Its volume ends 8% larger and its cell's c ends 19% longer than in the measured structure from which it began, which is beyond the usual error.", "The crystal lies 212 meV per atom above another structure of this formula, one built by analogy with a form of ZrS, in space group P4/nmm."]}, "run_times": {"this_property": ["Our DFT code, r²SCAN single point with Bader charges (4 atoms, 2,312 k-points): 17 s on 4 vCPUs (AMD EPYC)."]}}